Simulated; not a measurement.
{"formula": "ZnCo(HPO3)2·5H2O", "space_group": "P-1", "property": "a calculation that gave no result", "of": {"calculation": "Bader's analysis"}, "method": {"name": "Bader's analysis, for the crystal as relaxed in r²SCAN+U (U = 2.3 eV on Co)", "program": "dft"}, "notes": ["The remaining notes are on the crystal's structure and ground state.", "In our tests on oxides, the gap in r²SCAN with a U missed measured ones by 0.5 eV on average, and was about as often too wide as too narrow.", "r²SCAN+U can choose the wrong magnetic order, or give one to a crystal that really has none."], "caution": "The crystal's structure or ground state is in some doubt; see the notes after the results.", "structure": {"cell": {"a": 7.488, "b": 7.602, "c": 9.411, "alpha": 88.89, "beta": 89.16, "gamma": 88.07}, "sites": [["Zn", "2i", -0.0014, 0.5022, 0.75], ["Co", "1a", 0, 0, 0], ["Co", "1h", 0.5, 0.5, 0.5], ["H", "2i", 0.0524, 0.8869, 0.2702], ["H", "2i", 0.0486, 0.0928, 0.2575], ["H", "2i", 0.2082, 0.1104, 0.4881], ["H", "2i", 0.2389, 0.2364, 0.9298], ["H", "2i", 0.2519, 0.7411, 0.594], ["H", "2i", 0.3402, 0.0613, 0.8864], ["H", "2i", 0.3675, 0.0163, 0.2105], ["H", "2i", 0.3928, 0.5885, 0.2449], ["H", "2i", 0.3993, 0.6782, 0.9722], ["H", "2i", 0.3982, 0.4153, 0.7637], ["H", "2i", 0.4323, 0.8269, 0.6358], ["H", "2i", 0.483, 0.8789, 0.2913], ["P", "2i", 0.1218, 0.2774, 0.4909], ["P", "2i", 0.2268, 0.6115, 0.9851], ["O", "2i", 0.0131, 0.7207, 0.633], ["O", "2i", 0.0295, 0.2875, 0.6368], ["O", "2i", 0.0955, 0.9859, 0.2115], ["O", "2i", 0.0873, 0.7534, 0.9536], ["O", "2i", 0.2159, 0.4682, 0.8711], ["O", "2i", 0.2176, 0.5332, 0.1364], ["O", "2i", 0.2529, 0.1114, 0.954], ["O", "2i", 0.2523, 0.4206, 0.4624], ["O", "2i", 0.3798, 0.7425, 0.573], ["O", "2i", 0.4869, -0.0032, 0.2485], ["O", "2i", 0.4995, 0.6243, 0.2955]], "relaxed_in": "r²SCAN+U (U = 2.3 eV on Co)", "starting_structure": "a calculated one from the Materials Project"}, "ground_state": {"method": "r²SCAN+U", "program": "dft", "energy_above_hull_meV_per_atom": 12, "magnetic_order": "ferromagnetic", "kind_of_order_is_decided_in_this_method": false}, "notes_on_the_results": {"notes": ["The DFT code has no result, since this run didn't finish.", "The remaining notes are on the crystal's structure and ground state.", "The lowest calculated mixture of competing phases rests on the fitted energy of Co, with which that metal's compounds are usually off by 0.1 eV for each of its atoms, and seldom by over 0.3. Alloys and other metal-rich compounds of Co are left out in r²SCAN+U, and one of them might lower the mixture.", "The magnetic order is undecided, since the lowest states are too close to rank with confidence. The spins lie 7.0 Å or more apart and hardly couple, so they would be paramagnetic at all but the lowest temperatures."]}, "run_times": {"this_calculation": ["r²SCAN+U single point with Bader charges, stopped by an error, 2 runs (54 atoms, 72 k-points, spin-polarised): 5.3 to 5.4 min each on 16 vCPUs (AMD EPYC).", "r²SCAN+U single point with Bader charges, stopped by an error (54 atoms, 72 k-points, spin-polarised): 4.2 min on 32 vCPUs (AMD EPYC).", "Together these used 5.1 vCPU-hours."]}}